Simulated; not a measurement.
{"formula": "Ag3Bi3ZrS8", "space_group": "R-3m", "property": "refractive index and optical absorption", "method": {"name": "r²SCAN with spin–orbit coupling, by independent particles, with the shift that would give HSE06's gap without the coupling, and without excitons, local fields or phonons", "program": "dft", "known_error": "In our tests it missed 15 measured gaps of compounds of Tl, Pb or Bi by 0.4 eV on average, mostly too low, and eight refractive indices were 4% too high."}, "notes": ["Each transition is smeared by 0.1 eV, which limits how well an onset is placed.", "The remaining notes are on the crystal's structure and ground state.", "r²SCAN puts Cu's and Ag's filled d levels too high, so such a compound's gap is typically 0.6 to 1.1 eV too narrow, and can close.", "With spin–orbit coupling a gap in r²SCAN is usually too narrow, so it needn't be nearer the real one than the gap without."], "structure": {"cell": {"a": 7.983, "c": 18.95}, "sites": [["Ag", "9d", 0.5, 0, 0.5], ["Bi", "9e", 0.5, 0, 0], ["Zr", "3a", 0, 0, 0], ["S", "6c", 0, 0, 0.2462], ["S", "18h", 0.1545, 0.8455, 0.0785]], "relaxed_in": "r²SCAN", "starting_structure": "a calculated one from the Alexandria database"}, "values": {"refractive_index_at_long_wavelengths": 3.67, "electronic_permittivity": 13.5, "refractive_index_at_589_nm": 4.92, "refractive_index_at_589_nm_by_polarisation": {"across c": 5.24, "along c": 4.28}, "birefringence_at_long_wavelengths": 0.492, "birefringence_at_589_nm": 0.968, "abbe_number": null, "onset_of_direct_absorption_at_1_per_μm_eV": 1.64, "onset_above_band_gap_eV": 0.69, "onset_of_direct_absorption_at_10_per_μm_eV": 1.83, "direct_absorption_at_589_nm_per_μm": 38, "efficiency_of_an_ideal_solar_cell_0.5_μm_thick_by_direct_absorption_percent": 14.9}, "ground_state": {"method": "r²SCAN", "program": "dft", "energy_above_hull_meV_per_atom": 24, "magnetic_order": "none"}, "notes_on_the_results": {"notes": ["Every transition is moved up by 0.48 eV, which without the coupling would make the least direct gap 1.99 eV, as in HSE06. The coupling narrows r²SCAN's least direct gap by 0.45 eV, to 1.06 eV, which the shift makes 1.54 eV. It narrows r²SCAN's band gap by 0.47 eV, and the same change turns the 1.42 eV in HSE06 into 0.95 eV.", "Some polarisation reaches 1 per μm at 1.62 eV, and at 1.75 eV all of them do, a spread of 0.13 eV. By axis, it is first reached at 1.62 eV across c and 1.75 eV along c.", "Up to 9 eV, the mean ε₂, smoothed, has peaks of 20 at 2.8 eV and 14 at 3.7 eV.", "Light of 589 nm lies above the direct gap, so the index there is the real part of a complex one, which we haven't tested and which can change fast with the wavelength. The mean index doesn't rise from 656 nm to 486, where it is 5.33 and 4.31, so it has no Abbe number.", "Sunlight (AM1.5G) offers 50.9 mA/cm² above the band gap of 0.95 eV, of which a film 500 nm thick on a mirror, with no reflection at its front, absorbs 25.1 by direct transitions. With only the radiative loss of a perfect absorber with that gap, a film's efficiency would be 14.9%. With so indirect a gap a real film also absorbs with a phonon's help, as silicon does, and could be far more efficient.", "Without the coupling, by the same functional and shift, absorption would reach 1 per μm at 2.00 eV, which is 0.58 eV above its band gap of 1.42 eV; the spread between polarisations would be 0.39 eV; at 589 nm the absorption would be 3.6 per μm and the index 4.53; a film's efficiency would be 14.6%."]}, "run_times": {"this_property": ["HSE06 single point with band energies (15 atoms, 50 k-points, bands at 3 k-points): 41 s on 16 vCPUs (AMD EPYC).", "r²SCAN+SOC single point with band energies (15 atoms, 3×3×3 k-mesh, with a search for the band edges over many further k-points): 15 s on 16 vCPUs (AMD EPYC).", "r²SCAN+SOC single point with independent-particle optics (15 atoms, 80 k-points, 2,160-point k-mesh for the optics, 140 empty bands): 24 min on 32 vCPUs (AMD EPYC).", "r²SCAN single point with independent-particle optics (15 atoms, 80 k-points, 2,160-point k-mesh for the optics, 70 empty bands): 1.9 min on 16 vCPUs (AMD EPYC).", "r²SCAN single point with independent-particle optics (15 atoms, 4×4×4 k-mesh, 70 empty bands): 6.8 min on 4 vCPUs (AMD EPYC).", "Together these used 14 vCPU-hours."]}}